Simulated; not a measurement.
{"formula": "BaAl2S4", "space_group": "I422", "property": "lattice thermal conductivity", "of": {"temperature_K": 300}, "method": {"name": "the phonons' Boltzmann equation with three-phonon, four-phonon and isotope scattering, and wave-like tunnelling between branches, on forces from r²SCAN+rVV10", "program": "The DFT code, phono3py 4.13 and FourPhonon 1.3, with our own scripts for the force constants", "known_error": "In our test of r²SCAN near 300 K on 44 crystals that are bonded in three dimensions, it lay typically 13% above single crystals' measured values and 50% above polycrystals', and one in ten was off by a factor of 2."}, "notes": ["The crystal is taken as perfectly ordered, and any mixing of its elements on one kind of site, as in a solid solution, would usually lower the conductivity, and greatly if their masses differ widely.", "The conductivity is a mean over directions, for the perfect lattice as it is at 0 K, whether or not that survives to this temperature.", "The force constants were fitted to the forces in 148 randomly displaced supercells, with Born charges found by perturbation theory with r²SCAN.", "The strongest bonds set the cubic forces' share, which says little of a loosely held atom.", "The carriers' medians are weighted by the heat that each mode carries, and that of the free path needn't be the product of the other two. These medians follow whichever modes still carry the heat, so more scattering can raise them.", "The carriers' speed along a direction is only its part that way, and the figures that name no direction are of the mean.", "Branches are counted from the lowest at each wavevector.", "The phonons' mesh has 1,782 wavevectors, and a listed mode's share of the heat is that of all its equivalent wavevectors together. The modes nearest Γ also stand for the longer waves that the mesh misses, so their shares, and those of the lowest frequencies, depend on the mesh.", "Tunnelling between branches is in the conductivity, and is left out of the shares of the heat and of the medians.", "Wavevectors q are in the reciprocal axes of the conventional cell.", "The remaining notes are on the crystal's structure and ground state.", "The gap in r²SCAN+rVV10 is typically 20 to 30% too narrow, by our tests."], "caution": "The crystal's structure or ground state is in some doubt; see the notes after the results.", "structure": {"cell": {"a": 7.747, "c": 5.883}, "sites": [["Ba", "2a", 0, 0, 0], ["Al", "4c", 0, 0.5, 0], ["S", "8j", 0.1565, 0.6565, 0.25]], "relaxed_in": "r²SCAN+rVV10", "starting_structure": "a calculated one from the Open Quantum Materials Database"}, "values": {"conductivity_W_per_m_K": 5.0, "conductivity_by_axis_W_per_m_K": {"a": 2.5, "b": 2.5, "c": 9.9}, "isotopically_pure_conductivity_W_per_m_K": 5.0, "conductivity_in_100_nm_grains_W_per_m_K": 3.8, "conductivity_by_axis_within_one_100_nm_grain_W_per_m_K": {"a": 1.8, "b": 1.8, "c": 7.8}, "frequency_below_which_heat_is_carried_in_100_nm_grains_cm-1": {"50%": 92, "90%": 274}, "percent_of_heat_by_the_lowest_three_branches_in_100_nm_grains": 35, "lattice_thermal_diffusivity_mm2_per_s": 3.5, "isochoric_heat_capacity_MJ_per_m3_K": 1.42, "heat_carriers": {"median_free_path_nm": 16, "median_speed_km_per_s": 2.7, "median_lifetime_ps": 6.3, "percent_of_heat_capacity_that_carries_half_the_heat": 3.7}, "heat_carriers_along_the_best_direction": {"median_speed_km_per_s": 3.0, "median_lifetime_ps": 4.8, "percent_of_heat_capacity_that_carries_half_the_heat": 3.3}, "heat_carriers_along_the_worst_direction": {"median_speed_km_per_s": 1.7, "median_lifetime_ps": 9.0, "percent_of_heat_capacity_that_carries_half_the_heat": 0.78}, "frequency_below_which_heat_is_carried_cm-1": {"50%": 83, "90%": 258}, "percent_of_heat_by_frequency_cm-1": {"0 to 50": 28, "50 to 100": 34, "100 to 150": 14, "150 to 200": 6, "200 to 250": 6, "250 to 300": 5, "300 to 350": 1, "over 350": 5}, "percent_of_heat_by_branch": {"1": 11, "2": 15, "3": 18, "4": 19, "5": 5, "6": 1, "7 to 21": 31}, "modes_that_carry_the_most_heat": [{"branch": 4, "at": "q = (2/9, 1/9, 2/11)", "equivalent_wavevectors": 16, "frequency_cm-1": 84, "speed_km_per_s": 5.5, "lifetime_ps": 15, "percent_of_heat": 2.2}, {"branch": 3, "at": "q = (0, 0, 1/11)", "equivalent_wavevectors": 2, "frequency_cm-1": 29, "speed_km_per_s": 4.6, "lifetime_ps": 89, "percent_of_heat": 2.1}, {"branch": 3, "at": "q = (1/9, 0, 0)", "equivalent_wavevectors": 4, "frequency_cm-1": 22, "speed_km_per_s": 4.5, "lifetime_ps": 49, "percent_of_heat": 1.9}, {"branch": 2, "at": "q = (1/9, 0, 0)", "equivalent_wavevectors": 4, "frequency_cm-1": 13, "speed_km_per_s": 2.7, "lifetime_ps": 120, "percent_of_heat": 1.8}, {"branch": 2, "at": "q = (1/9, 0, 1/11)", "equivalent_wavevectors": 8, "frequency_cm-1": 22, "speed_km_per_s": 2.8, "lifetime_ps": 53, "percent_of_heat": 1.4}, {"branch": 1, "at": "q = (1/9, 0, 0)", "equivalent_wavevectors": 4, "frequency_cm-1": 11, "speed_km_per_s": 2.2, "lifetime_ps": 140, "percent_of_heat": 1.3}, {"branch": 4, "at": "q = (1/9, 0, 2/11)", "equivalent_wavevectors": 8, "frequency_cm-1": 82, "speed_km_per_s": 5.8, "lifetime_ps": 16, "percent_of_heat": 1.3}, {"branch": 4, "at": "q = (1/9, 1/9, 2/11)", "equivalent_wavevectors": 8, "frequency_cm-1": 82, "speed_km_per_s": 5.8, "lifetime_ps": 16, "percent_of_heat": 1.2}], "heat_capacity_weighted_anharmonic_linewidth_percent_of_frequency": 1.5, "cubic_forces_at_classical_thermal_displacements_percent_of_harmonic": 17, "four_phonon_percent_of_heat_carrying_phonons_scattering": 7, "tunnelling_percent_of_conductivity": 2}, "ground_state": {"method": "r²SCAN+rVV10", "program": "dft", "energy_above_hull_meV_per_atom": 13, "magnetic_order": "none"}, "notes_on_the_results": {"notes": ["The conductivity would be 8% higher without four-phonon scattering, and 1% lower in the relaxation-time approximation.", "Our own correction for the longest sound waves, which phono3py's mesh samples poorly, gives 6% of the conductivity.", "The grains' walls are taken to scatter every phonon. The conductivity in grains includes 0.12 W/(m K) of tunnelling, which was calculated again with the walls' scattering added to the modes' widths. The values by axis within one grain include tunnelling.", "By the fitted force constants, the lowest optical mode at Γ is 43 cm⁻¹, moving the atoms mostly along c, with 46% of its kinetic energy on Ba, 43% on S and 11% on Al; and the lowest mode of the waves that double the cell, at q = (1/2, 1/2, 0), is 53 cm⁻¹, moving the atoms mostly along c, with 96% of its kinetic energy on Ba. A mode can be low because its atoms are heavy, so these shares needn't show which atom is held most loosely.", "A separate calculation of its harmonic spectrum, by frozen waves, found no imaginary mode at its own wavevectors.", "The remaining notes are on the crystal's structure and ground state.", "The crystal lies 13 meV per atom above another structure of this formula, one from OQMD in space group Fddd."]}, "run_times": {"this_property": ["Drawing of randomly displaced supercells: 1 s on 4 vCPUs (AMD EPYC).", "r²SCAN+rVV10 single point, 108 runs: from 4 s (35 atoms, 2×2×2 k-mesh) to 19 s (35 atoms, 3×3×3 k-mesh) on 16 vCPUs, summing to 12 min.", "r²SCAN+rVV10 single point, 44 runs: from 11 s (21 atoms, 9 k-points) to 39 s (28 atoms, 9 k-points) on 4 vCPUs (Intel Xeon), summing to 15 min.", "r²SCAN DFPT permittivity and Born charges with their ground state (7 atoms, 45 k-points, further k-points of its own for the field's response): 15 s on 4 vCPUs (Intel Xeon).", "phono3py and FourPhonon, phonon Boltzmann transport with three-phonon scattering and randomly sampled four-phonon processes, after a fit of force constants to given forces (7 atoms, 1,782 three-phonon q-points): 2.8 min on 16 vCPUs (AMD EPYC).", "Together these used 5.0 vCPU-hours."]}}